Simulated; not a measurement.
{"formula": "MnNi3Ge2", "space_group": "P6_3/mmc", "property": "electric field gradients and quadrupole couplings", "method": {"name": "r²SCAN", "program": "our DFT code", "known_error": "In our tests on 74 crystals, none a known magnet or with a U, 83 quadrupole couplings lay typically 10% from the measured ones, but small ones can be far off, and in four salts with nearly degenerate d orbitals Fe's Mössbauer splittings were mostly 1.6 to 3 times too large."}, "notes": ["The gradients are for atoms at rest. Vzz is the tensor's principal value of largest size. A coupling is the size of eQVzz/h, for the isotope's tabulated quadrupole moment Q (Stone, IAEA, INDC(NDS)-0833, 2021). A site's number counts its element's sites in the structure's order.", "The gradients are those of the magnetic state, whose order, uneven filling of the orbitals or slight distortion can give a site a gradient or an asymmetry that the structure's symmetry forbids. Where it makes a site's atoms differ, the largest is given. An NQR line leaves out the hyperfine field of that order, which would split it.", "The remaining notes are on the crystal's structure and ground state.", "r²SCAN can give a metal moments that are too large, or that the real one lacks, and can choose the wrong order."], "caution": "Some of these results are doubtful; see the notes after them.", "structure": {"cell": {"a": 4.012, "c": 10.658}, "sites": [["Mn", "2b", 0, 0, 0.25], ["Ni", "2a", 0, 0, 0], ["Ni", "4f", "1/3", "2/3", 0.1268], ["Ge", "4f", "1/3", "2/3", 0.6048]], "relaxed_in": "r²SCAN", "starting_structure": "a calculated one from the Alexandria database"}, "values": {"sites": {"Mn": {"Vzz_1e21_V_per_m2": -1.61, "asymmetry": 0.0, "Vzz_axis": "along c (towards a neighbouring Ni)", "isotope": "55Mn", "quadrupole_coupling_size_MHz": 12.8, "highest_NQR_line_MHz": 3.84}, "Ni1": {"Vzz_1e21_V_per_m2": 0.67, "asymmetry": 0.0, "isotope": "61Ni", "quadrupole_coupling_size_MHz": 2.64, "highest_NQR_line_MHz": 1.32}, "Ni2": {"Vzz_1e21_V_per_m2": 0.29, "asymmetry": 0.0, "isotope": "61Ni", "quadrupole_coupling_size_MHz": 1.13, "highest_NQR_line_MHz": 0.567}, "Ge": {"Vzz_1e21_V_per_m2": 10.7, "asymmetry": 0.0, "isotope": "73Ge", "quadrupole_coupling_size_MHz": 50.6, "highest_NQR_line_MHz": 8.44}}}, "ground_state": {"method": "r²SCAN", "program": "our DFT code", "energy_above_hull_meV_per_atom": 29, "magnetic_order": "antiferromagnetic"}, "notes_on_the_results": {"notes": ["At Mn, a coarser mesh of k-points changes the gradient by 5%.", "By Löwdin's projections, Mn's d orbitals hold 5.59 electrons, and dxy + dx²−y² − (dxz + dyz)/2 − dz² is −0.03, with z along the axis of Vzz. These counts move charge from anions to cations, so they compare only between sites with like neighbours, and to about 0.03 electron. A positive imbalance makes Vzz more positive, but uneven p orbitals, which aren't counted, often outweigh it.", "The gradient at Ni1 and Ni2 is less sure than the known error says. In our repeats of gradients over 0.3 × 10²¹ V/m² that passed our other checks, our DFT code's and VASP's sizes differed by over a quarter at 17 of 48 sites of Ni and 12 of 44 of Ir, against 4% of all others.", "At Ni1, Ni2 and Ge, a coarser mesh of k-points may change the gradient by up to a quarter, or by 0.04 × 10²¹ V/m² where it is small."]}, "run_times": {"this_property": ["Our DFT code, r²SCAN single point with electric field gradients, 2 runs (12 atoms, spin-polarised): 27 s (720 k-points) and 74 s (1,536 k-points) on 16 vCPUs (AMD EPYC).", "Our DFT code, r²SCAN single point (12 atoms, 720 k-points, spin-polarised): 39 s on 16 vCPUs (AMD EPYC).", "Together these used 37 vCPU-minutes."]}}